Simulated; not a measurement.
{"formula": "YInV2O8", "space_group": "I-4m2", "property": "effective masses", "method": {"name": "r²SCAN without spin–orbit coupling or phonons, as the bare bands' conductivity masses, averaged over each edge's carriers at 300 K", "program": "The DFT code and BoltzTraP2 26.3.1", "known_error": "We have no test on bands as narrow as its holes', whose masses depend strongly on the functional, and whose real carriers often hop as small polarons, while in our tests the electrons' masses of 12 semiconductors were 8% off HSE06's."}, "notes": ["A carrier's mass is the harmonic mean over directions.", "The distance to the next band is the least at one k-point, among the states within 0.1 eV of the edge.", "The remaining notes are on the crystal's structure and ground state.", "In our tests on thirteen oxides of pentavalent V, the gap in r²SCAN was from 13% narrower than the measured one to 30% wider, and more often wider."], "values": {"electron_mass_mₑ": 2.2, "electron_masses_by_direction_mₑ": {"in the ab plane": 2.9, "along c": 1.4}, "electron_density_of_states_mass_mₑ": 2.2, "effective_density_of_conduction_states_at_300_K_per_cm3": 8.2e+19, "conduction_bottom_at": "Γ", "distance_to_the_next_conduction_band_eV": 0.37, "hole_mass_mₑ": 4.2, "hole_masses_by_direction_mₑ": {"in the ab plane": 3.5, "along c": 6.7}, "hole_density_of_states_mass_mₑ": 4.6, "effective_density_of_valence_states_at_300_K_per_cm3": 2.5e+20, "valence_top_at": "Γ", "distance_to_the_next_valence_band_eV": 0.15}, "structure": {"cell": {"a": 6.983, "c": 6.282}, "sites": [["Y", "2a", 0, 0, 0], ["In", "2c", 0, 0.5, 0.25], ["V", "2b", 0, 0, 0.5], ["V", "2d", 0, 0.5, 0.75], ["O", "8i", 0.1905, 0, 0.6718], ["O", "8i", 0.3134, 0, 0.0758]], "relaxed_in": "r²SCAN", "starting_structure": "a calculated one from the Alexandria database"}, "ground_state": {"method": "r²SCAN", "program": "dft", "energy_above_hull_meV_per_atom": 46, "magnetic_order": "none"}, "run_times": {"this_property": ["r²SCAN single point with band energies, 2 runs (12 atoms, 4×4×4 k-mesh): 9 s (bands at 8 k-points) and 14 s (bands at 40 k-points) on 4 vCPUs (AMD EPYC).", "r²SCAN single point with band energies, 3 runs (12 atoms, 4×4×4 k-mesh): from 10 s (bands at 185 k-points) to 13 s (bands at 320 k-points) on 16 vCPUs (AMD EPYC), summing to 35 s.", "BoltzTraP2, band interpolation and Boltzmann transport (12 atoms, 7 bands, 205 irreducible k-points): 6 s on 4 vCPUs (AMD EPYC).", "Together these used 11 vCPU-minutes."]}}